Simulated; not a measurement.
{"material": "A free film of wurtzite (P6₃mc) ZnO with (11-20) faces, 10 layers of cations thick, at its crystal's own lattice, with 1 × (NH3 taken up) on each face of the cell", "series": ["A free film of wurtzite (P6₃mc) ZnO with (11-20) faces, 10 layers of cations thick, at its crystal's own lattice, with both faces ended alike. What changes is the ending.", "A free film of a compound in the phase wurtzite (P6₃mc) with (11-20) faces, 10 layers of cations thick, at its crystal's own lattice, with 1 × (NH3 taken up) on each face of the cell. What changes is the compound."], "method": "Plane-wave PAW DFT in VASP 6.6.1, with static nuclei and a 600 eV cutoff, on a neutral periodic film of Zn20O20H6N2 with 14 Å of vacuum and a dipole correction. It was cut from the crystal's r²SCAN+rVV10 structure (indexed on a cell of 3.231, 3.231 and 5.200 Å at 90.0°, 90.0° and 120.0°), with a face of 5.200 × 5.596 Å at 90.0°. Energies are on a 2×3 k-mesh that is shifted off Γ. Levels are on a 4×4 one with Γ, which can miss a band's edge, and so are HSE06's energies, as differences from r²SCAN+rVV10's. One-shot HSE06 is HSE06's energy and levels on r²SCAN+rVV10's orbitals, without self-consistency. There is no vibrational energy, substrate or electrode. The learned potential PET-MAD, with an electrostatic term of ours, relaxed 483 arrangements of a face on 1 cut of the crystal, with the inside held, and then 12 whole films. With its steps, r²SCAN+rVV10 relaxed 1 structure. No larger cell was searched, and no other phase unless the film fell into it. Every atom was free, with no symmetry. The other functionals' values are single points on that structure and on its crystal's. By our own marks, a film keeps its phase if at most a twentieth of its middle layers' bonds break, as few are new, and as vectors they lie within 0.28 Å of the crystal's on average. A bond that moves by over 1.2 Å counts as broken.", "known_errors": ["r²SCAN+rVV10's adsorption energies of water, with no vibrations, against 10 heats measured on oxides' powders: 39% off on average (our mark is 25%), and 10 are too large in size; the changes between them are 59% off (mark 50%), and 26 of 33 go the right way. This missed our marks.", "r²SCAN+rVV10's adsorption energies of water and ammonia, with no vibrations, against 6 from thermal desorption off single faces of TiO2 and MgO: 24% off on average (our mark is 25%), and 5 are too large in size; the changes between them are 40% off (mark 50%), and 6 of 6 go the right way. This met our marks.", "r²SCAN+rVV10's surface energies with water, against 7 measured on powders: 62% off on average (our mark is 25%), and 0 are too large in size; the changes between them are 92% off (mark 50%), and 13 of 17 go the right way. This missed our marks.", "The crystals' ionisation energies in HSE06, one-shot or self-consistent, against 9 from photoemission on oxides and GaN: 7% off on average (our mark is 10%), and 3 are too large in size; the changes between them are 71% off (mark 50%), and 24 of 27 go the right way. This missed our marks.", "A search with twice the effort, from another seed, found a lower form, by over 0.02 J/m², in 3 of 34 films with an ending or moved ions that keep their phase. The largest gain was 0.09 J/m², or 8% of their mean surface energy.", "The records give the forms so found, but a film with no such start may have missed as much.", "With hydrogen on the faces, the levels depend on which of several nearly tied arrangements is lowest. In 33 of our first 94 watered films with several forms, those within 0.1 eV of each other differed by over 0.5 eV in the vacuum's step, and by up to 1.9 eV, or 30% of an ionisation energy.", "In PBEsol, Quantum ESPRESSO's energies for each area differ from VASP's by 1.1% on average, in 82 of our bare films.", "On average over the 27 of our bare ZnO films that had both, one-shot HSE06 differs from self-consistent HSE06 by 0.4% in the energy for each area, +0.32 eV (+5.0%) in the ionisation energy and +0.09 eV (+3.4%) in the gap."], "thickness_at_the_crystal's_density_nm": 1.62, "r²SCAN+rVV10_phase": "Of the 48 bonds that its middle has as cut, it has broken 0, and it has made 0 new. As vectors they lie 0.02 Å from the crystal's. The coordination there is 4.0. So it keeps its phase.", "energies": {"about": "The film's energy over that of its crystal and the gases, for the area of its two faces, so it's their mean. The cell takes up 2 NH3, as free molecules at 0 K.", "surface_energy_J_per_m2": {"r²SCAN+rVV10": 0.512, "r²SCAN": 0.411, "PBEsol": 0.269, "LDA": 0.237, "one-shot HSE06": 0.377, "spread_as_percent_of_the_main_value": 54}, "the_compound's_usual_phase": "wurtzite (P6₃mc)", "the_film's_energy_over_that_phase's_crystal_and_the_gases_meV_per_cation": {"r²SCAN+rVV10": 93.0, "r²SCAN": 74.7, "PBEsol": 48.8, "LDA": 43.0, "one-shot HSE06": 68.4}, "coverage": "3.44 × (NH3 taken up) per nm²", "energy_of_the_change_from_the_bare_film_eV": {"for": "each (NH3 taken up)", "r²SCAN+rVV10": -1.521, "r²SCAN": -1.369, "PBEsol": -1.413, "LDA": -1.784, "one-shot HSE06": -1.204, "methods_agree_on_the_sign": "yes"}}, "r²SCAN+rVV10_stress": {"about": "The film's stress beyond its crystal's, as the mean of its two faces. It's positive where a face would shrink, and x is along the cell's first axis.", "surface_stress_N_per_m": {"xx": -0.1, "yy": 0.36, "xy": 0.0}}, "r²SCAN+rVV10_polarisation": {"cations'_mean_shift_against_the_anions_along_x_y_and_the_normal_A": {"in_the_crystal": [0.624, 0.0, 0.0], "in_the_film's_middle": [0.624, 0.0, 0.0]}, "about_that_shift": "The film's is the crystal's, plus the mean change in each middle cation's offset from the centre of the 5 anions that are its nearest in the unstrained crystal.", "that_shift_in_the_middle_along_the_crystal's_as_percent_of_it": 100}, "levels_eV": {"the_top's_vacuum_over_the_bottom's": {"r²SCAN+rVV10": 0.0, "r²SCAN": 0.0, "PBEsol": 0.0, "LDA": 0.0}, "about_the_edges": "Against the vacuum beside each face. The film's own edges are its last filled and first empty levels, wherever in the film they lie. The crystal's edges are those of the bulk, placed by the mean potential at the middle layers' cations, so they leave out surface states and confinement.", "the_film's_own_edges": {"r²SCAN+rVV10": {"top": {"ionisation_energy": 4.33, "electron_affinity": 2.84}, "bottom": {"ionisation_energy": 4.33, "electron_affinity": 2.84}, "gap": 1.49}, "one-shot HSE06": {"top": {"ionisation_energy": 5.39, "electron_affinity": 2.56}, "bottom": {"ionisation_energy": 5.39, "electron_affinity": 2.56}, "gap": 2.83}}, "the_crystal's_edges": {"r²SCAN+rVV10": {"top": {"ionisation_energy": 4.31, "electron_affinity": 3.13}, "bottom": {"ionisation_energy": 4.31, "electron_affinity": 3.13}, "gap": 1.19}, "one-shot HSE06": {"top": {"ionisation_energy": 5.37, "electron_affinity": 2.79}, "bottom": {"ionisation_energy": 5.37, "electron_affinity": 2.79}, "gap": 2.58}}, "change_in_the_crystal's_ionisation_energy_from_the_bare_film_as_the_faces'_mean": {"r²SCAN+rVV10": -1.94, "one-shot HSE06": -1.94, "methods_agree_on_the_sign": "yes"}}, "r²SCAN+rVV10_structure": {"about": "Coordinations are Hoppe's effective ones, with their weighted bond lengths. An anion's charge is Bader's, with its hydrogens'. A face's anions are those down to 1.2 Å under its outer layer of cations.", "space_group_within_0.05_A": "P2_1", "its_cut_leaves_two_like_faces": true, "the_crystal": {"coordination": 4.0, "bond_A": 1.969, "bader_charge_e": 1.27, "anions": ["2 O on 4 cations at 1.97 Å, -1.27 e"]}, "layers_of_cations_from_the_top": {"coordination": [3.5, 4.0, 4.0, 4.0, 4.0, 4.0, 4.0, 4.0, 4.0, 3.5], "bond_A": [1.942, 1.972, 1.971, 1.969, 1.969, 1.969, 1.969, 1.971, 1.972, 1.942], "bader_charge_e": [1.22, 1.26, 1.26, 1.27, 1.27, 1.27, 1.27, 1.26, 1.26, 1.22]}, "spacings_between_them_A": [1.44, 1.666, 1.592, 1.627, 1.604, 1.628, 1.592, 1.666, 1.44], "their_changes_from_the_crystal's_percent": [-10.9, 3.1, -1.5, 0.7, -0.7, 0.8, -1.4, 3.1, -10.9], "each_face's_anions_and_any_foreign_ones_inside": {"top": ["1 NH3 on 1 cation at 2.05 Å, +0.09 e", "2 O on 3 cations at 1.92 Å, -1.25 e"], "bottom": ["1 NH3 on 1 cation at 2.05 Å, +0.09 e", "2 O on 3 cations at 1.92 Å, -1.25 e"]}, "cell_A": [[5.2, 0.0, 0.0], [0.0, 5.596, 0.0], [0.0, 0.0, 33.3]], "fractional_positions": {"H": "0.3573 0.3598 0.7893; 0.1326 0.3322 0.7537; 0.3505 0.5532 0.7511; 0.8496 0.9474 0.2489; 0.6317 0.1684 0.2463; 0.8564 0.1407 0.2107", "N": "0.3213 0.3775 0.7596; 0.8204 0.1231 0.2404", "Zn": "0.5119 0.1646 0.7195; 0.0294 0.8857 0.7086; 0.4987 0.6700 0.6712; 0.9996 0.3441 0.6703; 0.4985 0.1701 0.6219; 0.9995 0.8391 0.6196; 0.4974 0.6680 0.5732; 0.9988 0.3352 0.5727; 0.4982 0.1674 0.5245; 0.9982 0.8350 0.5237; 0.4981 0.6658 0.4763; 0.9981 0.3335 0.4755; 0.4986 0.1655 0.4273; 0.9972 0.8329 0.4268; 0.4991 0.6615 0.3803; 0.9981 0.3305 0.3781; 0.4989 0.1564 0.3297; 0.9980 0.8305 0.3288; 0.5285 0.6147 0.2914; 0.0111 0.3360 0.2805", "O": "0.3806 0.8363 0.7193; 0.8797 0.1834 0.7193; 0.3799 0.3362 0.6701; 0.8790 0.6762 0.6694; 0.3791 0.8354 0.6217; 0.8796 0.1723 0.6216; 0.3786 0.3344 0.5729; 0.8775 0.6684 0.5723; 0.3779 0.8340 0.5245; 0.8782 0.1681 0.5242; 0.3781 0.3327 0.4758; 0.8778 0.6668 0.4755; 0.3773 0.8323 0.4277; 0.8784 0.1664 0.4271; 0.3792 0.3283 0.3784; 0.8787 0.6653 0.3784; 0.3783 0.8243 0.3306; 0.8792 0.1644 0.3299; 0.3789 0.3171 0.2807; 0.8798 0.6643 0.2807"}}, "run_times": ["a crystal's r²SCAN+rVV10 relaxation in VASP, with steps from PET-MAD (4 atoms): 283 s on 8 vCPUs (AMD EPYC).", "a search of the faces with the learned potential PET-MAD, 5 runs (40 to 48 atoms): 143 to 261 s each on 16 vCPUs (AMD EPYC, Intel Xeon).", "a film's r²SCAN+rVV10 relaxation in VASP, with steps from PET-MAD, 2 runs (40 to 48 atoms): 1,139 to 1,732 s each on 16 vCPUs (AMD EPYC).", "relaxations with the learned potential PET-MAD (48 atoms): 32 s on 8 vCPUs (Intel Xeon).", "a film's single points in VASP, in r²SCAN+rVV10, r²SCAN, PBEsol and the LDA, with Bader's charges by critic2, 2 runs (40 to 48 atoms): 843 to 1,947 s each on 16 vCPUs (Intel Xeon).", "a film's one-shot HSE06 single point in VASP, after one in r²SCAN+rVV10 (48 atoms): 1,181 s on 32 vCPUs (Intel Xeon).", "a crystal's single points in VASP, in r²SCAN+rVV10, r²SCAN, PBEsol and the LDA, with Bader's charges by critic2, 2 runs (4 atoms): 226 to 258 s each on 8 vCPUs (AMD EPYC, Intel Xeon).", "a crystal's one-shot HSE06 single point in VASP, after one in r²SCAN+rVV10, 2 runs (4 atoms): 329 to 370 s each on 8 vCPUs (AMD EPYC, Intel Xeon).", "a film's one-shot HSE06 single point in VASP, after one in r²SCAN+rVV10 (40 atoms): 1,879 s on 16 vCPUs (AMD EPYC).", "a molecule's r²SCAN+rVV10 relaxation in VASP, and its single points in the other functionals (4 atoms): 344 s on 16 vCPUs (Intel Xeon)."]}